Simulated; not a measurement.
{"formula": "Ba4TiSb4", "space_group": "P4_2/nmc", "property": "band gap", "method": {"name": "HSE06, without phonons or spin–orbit coupling, but for the values that name the coupling", "program": "dft", "known_error": "In our tests on 150 semiconductors to which it gave 1 to 4 eV, HSE06 missed the measured gap by 0.3 eV on average, and was up to about 1 eV too narrow in ionic ones."}, "notes": ["HSE06's band edges were sought on its k-mesh, at points where the ground state's bands lie at or near their edges, and where its own levels pointed to a narrower gap. So a place that symmetry doesn't fix is usually taken from those bands, and is only rough.", "The change that spin–orbit coupling makes to the gap is from HSE06 made self-consistent with it.", "In our tests on 16 gaps under 4 eV, HSE06 with the coupling was 0.2 eV narrower than measured on average, and it can be 1 eV narrower in an ionic crystal.", "Coordinates of k are in the reciprocal axes of the conventional cell."], "values": {"band_gap_eV": 1.09, "gap_type": "indirect", "valence_top_at": "Γ", "conduction_bottom_at": "near k = (0, 0, 0.12)", "least_direct_gap_eV": 1.12, "least_direct_gap_at": "near k = (0, 0, 0.07)", "band_gap_with_spin_orbit_eV": 0.92, "gap_type_with_spin_orbit": "indirect, but nearly direct", "least_direct_gap_with_spin_orbit_eV": 0.95}, "structure": {"origin_choice": 2, "cell": {"a": 9.975, "c": 7.267}, "sites": [["Ba", "8g", 0.25, 0.0228, 0.5653], ["Ti", "2a", 0.75, 0.25, 0.75], ["Sb", "8g", 0.25, 0.5249, 0.0484]], "relaxed_in": "r²SCAN+rVV10", "starting_structure": "a calculated one from the Alexandria database"}, "ground_state": {"method": "r²SCAN+rVV10", "program": "dft", "energy_above_hull_meV_per_atom": 17, "band_gap_eV": 0.83, "band_gap_with_spin_orbit_eV": 0.68, "magnetic_order": "none"}, "notes_on_the_results": {"notes": ["At their nearest, the two edges' k-points lie 0.10 Å⁻¹ apart.", "The remaining notes are on the crystal's structure and ground state.", "Another structure of this formula, one built by analogy with a form of Ba₄TiAs₄, in space group P-43n, lies 17 meV per atom below the crystal."]}, "run_times": {"this_property": ["HSE06 single point with band energies, 2 runs (18 atoms): 29 s (8 k-points, bands at 2 k-points) and 78 s (36 k-points, bands at 7 k-points) on 32 vCPUs (AMD EPYC).", "HSE06+SOC single point with band energies (18 atoms, 8 k-points, bands at 2 k-points): 2.9 min on 32 vCPUs (AMD EPYC).", "Together these used 2.5 vCPU-hours."]}}